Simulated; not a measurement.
{"formula": "Y2NiPd3Ga4", "space_group": "P-4m2", "property": "orbital make-up of the electronic states", "method": {"name": "r²SCAN, with Löwdin's projections of the states", "program": "our DFT code", "known_error": "In our tests on 61 crystals, our DFT code and VASP agreed within 0.05 eV on a centre and 1 point on a share nine times in ten, but another choice of orbitals often changes a share by 10 to 60% of itself, and typically moves a centre by 0.1 eV, or by 0.3 for an early metal's d and 0.7 for a metal's p."}, "notes": ["Our DFT code projects the states on free atoms' orbitals, made orthogonal by Löwdin's method, and our own script averages over energy, so counts and shares are approximate.", "A shell's centre is the mean energy of the middle 80% of its filled states, over all its element's atoms, and its marks are the means around their 10% and 90% points. Its count includes its share of the bonds, so a formally empty shell has one too.", "Energies are from the Fermi level, and states are counted down to −12 eV, or −17 for Y 4d, Ga 4s and Ga 4p. A shell may have gaps between its marks, so its centre is a mean and needn't be a level. Weight in a distant band can pull a mark far out, and the centre too.", "Densities of states are of both spins, and are converged to about 5%, except beside narrow peaks and in dips. Those at the Fermi level are averaged over about 0.1 eV, so beside a steep edge they take in its tail.", "The rest of the states lies in shells that aren't named, such as most elements' outer s, or in no orbital, as between the atoms. Most metals' empty p shells aren't projected on, so their neighbours' counts and shares take in part of that weight.", "The d shell of Y is wide enough to take in part of the neighbours' states, so its weight in the filled states and at the Fermi level can be too high."], "caution": "The crystal's structure or ground state is in some doubt; see the notes after the results.", "values": {"filled_shells": {"Y 4d": {"electrons_per_atom": 1.9, "centre_eV": -2.47, "lower_mark_eV": -6.6, "upper_mark_eV": -0.2}, "Ni 3d": {"electrons_per_atom": 8.8, "centre_eV": -1.85, "lower_mark_eV": -3.0, "upper_mark_eV": -1.1}, "Pd 4d": {"electrons_per_atom": 9.2, "centre_eV": -3.72, "lower_mark_eV": -5.0, "upper_mark_eV": -2.3}, "Ga 4s": {"electrons_per_atom": 1.2, "centre_eV": -6.81, "lower_mark_eV": -9.0, "upper_mark_eV": -1.8}, "Ga 4p": {"electrons_per_atom": 2.3, "centre_eV": -2.98, "lower_mark_eV": -6.4, "upper_mark_eV": -0.4}}, "states_at_the_fermi_level_per_eV_per_atom": 0.61, "mean_states_per_eV_per_atom_in_ranges_from_the_fermi_level": {"−1.5 to 0 eV": 0.55, "−0.3 to 0 eV": 0.6, "0 to 0.3 eV": 0.61, "0 to 1.5 eV": 0.47}, "shares_at_the_fermi_level_percent": {"Ga 4p": 39, "Y 4d": 28, "Pd 4d": 13, "Ni 3d": 11, "Ga 4s": 3, "the rest": 7}, "states_at_the_fermi_level_per_eV_per_atom_of_its_element": {"Y 4d": 0.85, "Ni 3d": 0.65, "Pd 4d": 0.27, "Ga 4s": 0.048, "Ga 4p": 0.59}}, "structure": {"cell": {"a": 4.089, "c": 10.65}, "sites": [["Y", "2g", 0, 0.5, 0.2456], ["Ni", "1a", 0, 0, 0], ["Pd", "1b", 0.5, 0.5, 0], ["Pd", "2g", 0, 0.5, 0.642], ["Ga", "1c", 0.5, 0.5, 0.5], ["Ga", "1d", 0, 0, 0.5], ["Ga", "2g", 0, 0.5, 0.8741]], "relaxed_in": "r²SCAN", "starting_structure": "a calculated one from the Alexandria database"}, "ground_state": {"method": "r²SCAN", "program": "our DFT code", "energy_above_hull_meV_per_atom": 39, "magnetic_order": "antiferromagnetic", "kind_of_order_is_decided_in_this_method": false}, "notes_on_the_results": {"notes": ["Within 1.5 eV of the Fermi level the density of states, per eV and atom and averaged over about 0.1 eV, is highest (0.93) at the lower end of that range. Within 1.5 eV of the Fermi level it is lowest (0.32) at +1.25 eV.", "The remaining notes are on the crystal's structure and ground state.", "The magnetic order is undecided, since the lowest states are too close to rank with confidence. DFT often gives a metal weak moments that the real one lacks, so this one's may not be real."]}, "run_times": {"this_property": ["Our DFT code, r²SCAN single point with density of states (40 atoms, 243 k-points, 768-point k-mesh for the density of states, spin-polarised): 15 min on 16 vCPUs (AMD EPYC)."]}}